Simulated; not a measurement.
{"defect": "P in place of C", "passivant": "H", "place": "3.8 Å into the 4H-SiC from interface 1, the Si face, (0001), of 4H-SiC under SiO₂", "stack": "SiO₂ on the polar faces of 4H-SiC", "series": ["H beside an impurity on one C site of 4H-SiC (at C125) in a stack of SiO₂ on the polar faces of 4H-SiC, by the impurity"], "model": "The clean cell has 282 atoms and is 11.1 × 11.1 Å in the plane. It repeats 15 Å of 4H-SiC and 11 Å of amorphous SiO₂, with no vacuum. In the plane the 4H-SiC has r²SCAN's lattice constant (a = 3.078 Å). The film is one small, fully bonded network of about 2.2 g/cm³, which stands in for the glass. Interface 1 has 11 Si–O bonds to the film, with one C adatom on three Si. Interface 2 has eight C–Si and three C–O bonds to the film. The cell is one of 48 networks that were annealed by switching bonds under a model of springs, with eight H atoms on chosen sorts of site. The learned potential PET-MAD relaxed the lowest, and r²SCAN chose among eight for a low energy, a clean gap, a small field in the channel and a usual density. The cell was aged until 47 anneals and pushes with PET-MAD proposed nothing that r²SCAN put 0.01 eV lower. r²SCAN then relaxed its atoms and its period. A real interface has many local structures, and this is only one.", "method": "Plane-wave PAW DFT in our DFT code, with waves that fade out about a cutoff of 510 eV and end at 561, the one k-point (¼, ¼, ¼) and 0.01 eV of Gaussian smearing. The meta-GGA r²SCAN and the screened hybrid HSE06 each relaxed all the atoms, at a fixed lattice. The learned potential PET-MAD, which knows no charge, relaxed 50 starts of the bare defect and 80 with the passivant, and proposed their forms. Rough neutral single points, and then the relaxed states' orbitals, suggested which charges could be stable with the Fermi level between about -0.3 and 3.4 eV on HSE06's scale below. No charge past ±4 was tried, nor past ±2 in a cell that differs from the clean one only by an O atom or an added H. r²SCAN relaxed the likeliest forms, and any that were built by rule, with the charge +3, +2, +1, 0 or −1 when bare and +4, +3, +2, +1 or 0 with the passivant. In each charge that the bare defect or the passivated one held, it also relaxed any new form among the lowest two that another learned potential found from those forms and 32 or more distortions. For the bare and the passivated defect that search had two rounds, whose starts and forms are counted together, repeats included. The second had more and other distortions, and handed up to twice as many forms to r²SCAN. HSE06 relaxed the lowest of them, and further starts. Each charge's lowest state was then solved again with a free spin and a search for lower electronic states. A charge counts only if it stays at the defect, and its periodic images are removed by this study's own solution of Komsa and Pasquarello's model for layered dielectrics. The single points are only of the charges that HSE06 holds. So small a cell can't show a shallow level. A layer's band edges are calculated apart, in the same functional on a k-mesh, and lined up by the potential at its inner atoms. They are the bulk material's, and lack a thin layer's confinement, though a monolayer's are those of the lone sheet. A crystal's have r²SCAN's shift from spin–orbit coupling, which nothing else has, and a glass's lie in the tails of its bands. No energy has vibrations or temperature.", "known_errors": "Against 10 measured activation energies of H₂'s reaction with dangling bonds and of the H's loss, with zero-point terms, HSE06 was 0.35 eV off on average (16% of their size). That missed our marks, but beat predicting no change between like cases. The others' mean misses were: HISS 0.36 eV (17%), r²SCAN 0.39 eV (18%). At the Si and Ge of a channel, its barriers counted from H₂ in the gas were on average 0.33 eV too low (21%), and its energies to free an H atom 0.48 eV too high (18%). Some of the measured barriers count from H₂ dissolved in the oxide, which could move that first error by 0.1 eV (6%) either way. Those are all in Si, SiGe, SiC or SiO₂, and no other material's, passivant's or step's energy was checked. r²SCAN's anharmonic X–H stretches were on average 2.6% from 12 measured ones, some of them on free surfaces. That failed our check, as it did no better between like cases than predicting no change. Against 10 measured levels of dangling bonds at Si and SiC under SiO₂, HSE06 was 0.58 eV off on average (28% of the gap). That failed our check, as it did no better between like cases than predicting no change. On Si its +1/0 levels were on average 0.31 eV too low (28%), and its 0/−1 levels 0.13 eV too high (12%). On SiC those of a C adatom over a second-layer C, which may not be the measured centre, were 2.01 eV too high (62%). On the hollow site, which was tried afterwards, its +1/0 level was 0.43 eV too low (13%), and its 0/−1 level 0.92 eV too high (28%). Against 46 measured levels of main-group defects in bulk crystals, placed in the middle of such stacks' channels, HSE06 gave a value for 43, and was 0.13 eV off on average (7% of the gap). That missed our marks, but beat predicting no change between like cases. Against 24 measured levels of transition metals placed likewise, HSE06 was 0.18 eV off on average (13% of the gap). That passed our check. Against 9 measured levels in insulators, which are less surely assigned, HSE06 gave a value for 7, and was 0.54 eV off on average (8% of the insulator's calculated gap), mostly too low. That missed our marks, but beat predicting no change between like cases. Against 36 measured valence offsets at insulators, HSE06 was 0.73 eV off on average (36% of their size), mostly too low. That missed our marks, but beat predicting no change between like cases. HSE06's isotropic hyperfine couplings were a median of 22% from 9 measured ones. That missed our marks, but beat predicting no change between like cases. This stack's HSE06 barrier for holes from 4H-SiC into amorphous SiO₂, at its (0001) face, is 0.64 eV (23%) under the median of 4 laboratories' measurements, which span 1.1 eV. This stack's HSE06 barrier for electrons from the valence edge of 4H-SiC into amorphous SiO₂, at its (0001) face, is 0.72 eV (12%) under one laboratory's measurement. A 4×4 k-mesh moved r²SCAN's formation energies of seven defects by up to 0.03 eV (about 1%) in a stack on Si that is 12 Å wide, and a Si vacancy's by 0.18 eV (about 5%) in one of 11 Å. The search for forms had one round unless the method says two, and it can miss a lower one, above all in a glass. After one round, a harder search put some charge over 0.1 eV lower in r²SCAN in 18 of 70 random defects, by 0.55 eV on average (19% of those formation energies) and up to 1.3. After two, a third round did so in 8 of 50 others, by 0.47 eV on average (23% of those formation energies) and up to 1.0. A state with fewer than two unpaired electrons had our DFT code's light search for lower electronic states, and its standard one lowered none of 180 such states. In 139 defects, VASP's r²SCAN levels on the same structures differed by 0.02 eV on average (0.8% of the first layer's HSE06 gap). In 73 cases drawn at random, a wider search from another seed found a passivated form over 0.1 eV lower in r²SCAN for 21, by up to 3.44 eV (74% of its binding energy). In 69 cases, VASP's r²SCAN binding energy on the same structures differed by 0.03 eV on average (0.5%).", "notes": ["In HSE06's charge +2 and 0 the passivant isn't bonded to P283, as it is in the rest. A level between the two sorts moves the passivant, which may have a barrier.", "The lone interstitial: In HSE06's charge +1 it brings the new bonds Si87–H283 and C102–H283. In HSE06's charge −1 it brings the new bonds Si76–H283, Si81–H283, Si87–H283 and Si116–H283.", "Bare: At a level outside the gap of 4H-SiC, one of the two charges would in time give its carrier to those bands. It stays at the defect here, since this thin cell's gap is wider or its own atoms hold it."], "conventions": "Edges, levels and orbitals count from each functional's own valence edge of 4H-SiC, where that layer comes nearest to the bare defect, though a lone interstitial inside that layer counts from the edge at its own place. A built-in field makes that edge vary with depth, which moves any energy that changes the charge. A binding energy is what it takes to remove the passivant, and a reaction energy is negative where passivation gives energy off. An energy at an edge or at mid-gap has the Fermi level there in 4H-SiC, and each defect in its lowest held charge. Atoms keep their numbers in the clean stack, added ones follow those, and z runs across the layers. Each near atom is at its periodic image nearest the defect, so a bond may cross the cell's edge. An IAO charge is an atom's charge in our DFT code's intrinsic atomic orbitals.", "band_edges_eV": {"HSE06": {"4H-SiC": {"valence": 0.0, "conduction": 3.13}, "amorphous SiO₂": {"valence": -2.12, "conduction": 5.35}}, "HISS": {"4H-SiC": {"valence": 0.0, "conduction": 3.67}, "amorphous SiO₂": {"valence": -2.5, "conduction": 6.04}}, "TASK": {"4H-SiC": {"valence": 0.0, "conduction": 2.96}, "amorphous SiO₂": {"valence": -1.96, "conduction": 6.54}}, "r²SCAN": {"4H-SiC": {"valence": 0.0, "conduction": 2.6}, "amorphous SiO₂": {"valence": -1.71, "conduction": 4.65}}, "G₀W₀ from HSE06, in the bulk crystal, on HSE06's scale, with no like correction to the defect's levels": {"known_error": "G₀W₀'s edges aren't shown to be better than the hybrids'. It has no vertex terms or vibrations, its gap of Si is 1.41 eV, or 26% over the 1.12 measured at room temperature, and a start from r²SCAN made seven crystals' gaps 6 to 15% narrower.", "4H-SiC": {"valence": -0.68, "conduction": 3.01}}}, "binding_energy_eV": {"against a free H atom": {"with both in charge +1": {"HSE06": -0.45, "HISS": -0.63, "r²SCAN": -0.37}, "with both in charge 0": {"HSE06": 1.86, "HISS": 1.86, "r²SCAN": 1.82}, "at the valence edge": {"HSE06": 1.41, "HISS": 1.65}, "at mid-gap": {"HSE06": 0.28, "HISS": 0.11, "r²SCAN": 0.47}, "at the conduction edge": {"HSE06": 1.85, "HISS": 1.86, "r²SCAN": 1.77}}, "against interstitial H, as found at one place 7.0 Å into the 4H-SiC": {"at the valence edge, where HSE06 gives that the charge +1": {"HSE06": -0.27}, "at mid-gap, where HSE06 gives that the charge +1": {"HSE06": 0.18, "r²SCAN": 0.43}, "at the conduction edge, where HSE06 gives that the charge −1": {"HSE06": 0.63, "r²SCAN": 0.61}}}, "reaction_energy_at_mid-gap_eV": {"exchanging atoms with H₂ molecules": {"HSE06": 1.98, "HISS": 2.15, "r²SCAN": 1.87}}, "effect on the gap of 4H-SiC": {"bare, it has the charge +1 across the gap, as a fixed charge or an ionised donor; with the passivant, it has a deep level in the gap": ["HSE06", "r²SCAN"], "bare, it has a deep level in the gap; with the passivant, it has a deep level in the gap": ["HISS", "TASK"]}, "lowest_held_charges_as_the_Fermi_level_rises_through_that_gap": {"bare": {"HSE06": ["+1"], "HISS": ["+1", "0"], "TASK": ["+1", "0"], "r²SCAN": ["+1"]}, "passivated": {"HSE06": ["+2", "0"], "HISS": ["+2", "0"], "TASK": ["+2", "0"], "r²SCAN": ["+2", "0"]}}, "charge_transition_levels_eV": {"bare": {"+1/0": {"HSE06": 3.14, "HISS": 3.59, "TASK": 2.95, "r²SCAN": 2.65}, "0/−1": {"HSE06": 3.37, "HISS": 3.86, "TASK": 3.07, "r²SCAN": 2.96}}, "passivated": {"+2/+1, which are never the lowest together in HSE06": {"HSE06": 1.86, "HISS": 2.27, "TASK": 1.72, "r²SCAN": 1.48}, "+2/0": {"HSE06": 1.35, "HISS": 1.69, "TASK": 1.06, "r²SCAN": 0.97}, "+1/0, which are never the lowest together in HSE06": {"HSE06": 0.83, "HISS": 1.1, "TASK": 0.4, "r²SCAN": 0.46}}}, "agreement_of_the_functionals": {"spread_of_the_binding_energy_at_mid-gap": "0.36 eV, or 129% of HSE06's binding energy", "all_give_the_reaction_with_the_elements_one_sign": true}, "bare_at_mid-gap_in_HSE06": [{"charge": "+1", "net_spin_moment_mu_B": 0, "atoms": [{"atom": "P283", "bonds_angstrom": {"Si147": 2.159, "Si142": 2.159, "Si139": 2.162, "Si110": 2.2}, "bond_angles_degrees": [108.4, 109.0, 109.1, 109.8, 109.8, 110.8], "iao_charge": -0.16}], "new_bonds_angstrom": {"Si110–P283": 2.2, "Si139–P283": 2.16, "Si142–P283": 2.16, "Si147–P283": 2.16}, "largest_move_of_a_host_atom_angstrom": {"within 5 Å": 0.28, "beyond": 0.08}, "included_correction_for_periodic_images_eV": 0.06}], "passivated_in_HSE06": [{"charge": "+2", "net_spin_moment_mu_B": 0, "atoms": [{"atom": "P283", "bonds_angstrom": {"Si147": 2.161, "Si142": 2.169, "Si139": 2.17, "Si110": 2.211}, "bond_angles_degrees": [105.8, 108.2, 108.4, 109.9, 110.1, 114.4], "iao_charge": -0.17}, {"atom": "H284", "bonds_angstrom": {"C122": 1.108, "Si107": 1.728}, "bond_angles_degrees": [125.1], "iao_charge": 0.14}, {"atom": "Si107", "bonds_angstrom": {"H284": 1.728, "C91": 1.805, "C92": 1.813, "C94": 1.831}, "bond_angles_degrees": [82.8, 94.2, 114.5, 117.7, 119.4, 120.3], "iao_charge": 1.14, "iao_charge_in_the_clean_stack": 1.05}, {"atom": "C122", "bonds_angstrom": {"H284": 1.108, "Si139": 1.875, "Si137": 1.88, "Si136": 1.9}, "bond_angles_degrees": [84.2, 100.8, 108.0, 114.6, 115.3, 129.3], "iao_charge": -0.92, "iao_charge_in_the_clean_stack": -1.06}], "new_bonds_angstrom": {"Si107–H284": 1.73, "Si110–P283": 2.21, "Si139–P283": 2.17, "Si142–P283": 2.17, "Si147–P283": 2.16}, "broken_bonds_angstrom": {"Si107–C122": 2.53}, "largest_move_of_a_host_atom_angstrom": {"within 5 Å": 0.39, "beyond": 0.12}, "included_correction_for_periodic_images_eV": 0.28}, {"charge": "+1", "net_spin_moment_mu_B": 1, "atoms": [{"atom": "P283", "bonds_angstrom": {"H284": 1.704, "Si147": 2.169, "Si139": 2.174, "Si142": 2.2, "Si110": 2.206}, "iao_charge": -0.09}, {"atom": "H284", "bonds_angstrom": {"P283": 1.704}, "iao_charge": -0.05}], "new_bonds_angstrom": {"Si110–P283": 2.21, "Si139–P283": 2.17, "Si142–P283": 2.2, "Si147–P283": 2.17, "P283–H284": 1.7}, "largest_move_of_a_host_atom_angstrom": {"within 5 Å": 0.29, "beyond": 0.09}, "hirshfeld_spins": {"H284": 0.2, "P283": 0.14, "Si142": 0.08, "Si110": 0.08}, "hyperfine_couplings_MHz": [{"atom": "H284", "isotope": "H-1", "isotropic": 778.7, "principal_values": [775.2, 777.5, 783.4]}, {"atom": "P283", "isotope": "P-31", "isotropic": 84.2, "principal_values": [54.3, 70.6, 127.8]}, {"atom": "Si142", "isotope": "Si-29", "isotropic": -65.6, "principal_values": [-100.3, -48.7, -47.9]}, {"atom": "Si110", "isotope": "Si-29", "isotropic": -53.9, "principal_values": [-63.2, -50.4, -48.2]}], "localised_orbitals": [{"eV": 0.03, "spin": "up", "filling": 1.0, "share_on_the_near_atoms": 0.69, "largest_shares": {"P283": 0.14, "Si142": 0.08, "Si110": 0.05}}, {"eV": 1.55, "spin": "down", "filling": 0.0, "share_on_the_near_atoms": 0.72, "largest_shares": {"H284": 0.27, "P283": 0.12, "Si142": 0.09, "Si110": 0.06}}], "included_correction_for_periodic_images_eV": 0.06}, {"charge": "0", "net_spin_moment_mu_B": 0, "atoms": [{"atom": "P283", "bonds_angstrom": {"Si139": 2.155, "Si147": 2.16, "Si142": 2.16, "Si110": 2.175}, "bond_angles_degrees": [107.5, 108.1, 109.1, 109.9, 110.5, 111.8], "iao_charge": -0.12}, {"atom": "H284", "bonds_angstrom": {"Si111": 1.809, "Si117": 1.827}, "bond_angles_degrees": [106.1], "iao_charge": -0.32}], "new_bonds_angstrom": {"Si110–P283": 2.18, "Si111–H284": 1.81, "Si117–H284": 1.83, "Si139–P283": 2.16, "Si142–P283": 2.16, "Si147–P283": 2.16}, "largest_move_of_a_host_atom_angstrom": {"within 5 Å": 0.28, "beyond": 0.08}, "localised_orbitals": [{"eV": 0.4, "spin": "both", "filling": 1.0, "share_on_the_near_atoms": 0.69, "largest_shares": {"H284": 0.29, "C104": 0.05, "P283": 0.05, "C102": 0.04}}], "included_correction_for_periodic_images_eV": -0.01, "near_atoms_angstrom": {"H284": [0.63, -0.6, -0.64], "P283": [-0.63, 0.6, 0.64], "Si110": [-0.59, 0.56, -1.53], "Si142": [1.34, 1.18, 1.32], "Si147": [-1.39, 1.34], "C132": [0.24, -2.43, 0.62], "C126": [2.44, -0.14, 0.63], "C102": [-1.15, -2.04], "C97": [1.1, 1.13, -2.07], "Si111": [2.26, -0.16, -1.3], "Si117": [0.25, -2.26, -1.3], "Si149": [1.94, -1.87, 1.22], "Si139": [-2.08, 2.01, 1.39], "C129": [1.5, 2.82, 0.44], "C131": [-2.78, -1.66, 0.56], "C104": [1.96, -1.9, -1.99], "C157": [1.15, 1.13, 3.22], "C127": [-1.49, 3.59, 0.59], "C122": [-3.64, 1.37, 0.6]}}], "hydrogen's_vibrations_in_r²SCAN": {"charge": "0", "harmonic_modes_of_its_H_with_all_other_atoms_held_per_cm": [1257, 1306, 1324], "their_zero_point_energy_eV": {"H": 0.241, "D": 0.17}}, "higher_forms_with_the_passivant": {"charge +2": {"HSE06": [{"eV_higher": 0.11, "net_spin_moment_mu_B": 0, "new_bonds_angstrom": {"Si110–P283": 2.21, "Si137–H284": 1.72, "Si139–P283": 2.17, "Si142–P283": 2.18, "Si147–P283": 2.16}}], "r²SCAN": [{"eV_higher": 0.16, "net_spin_moment_mu_B": 0, "new_bonds_angstrom": {"Si110–P283": 2.21, "Si137–H284": 1.71, "Si139–P283": 2.17, "Si142–P283": 2.17, "Si147–P283": 2.16}}, {"eV_higher": 0.96, "net_spin_moment_mu_B": 0, "new_bonds_angstrom": {"Si110–H284": 1.67, "Si139–P283": 2.2, "Si142–P283": 2.17, "Si147–P283": 2.17, "P283–H284": 1.45}}]}, "charge +1": {"HSE06": [{"eV_higher": 0.19, "net_spin_moment_mu_B": 1, "new_bonds_angstrom": {"Si110–P283": 2.21, "C122–H284": 1.09, "Si139–P283": 2.17, "Si142–P283": 2.16, "Si147–P283": 2.16}, "broken_bonds_angstrom": {"Si107–C122": 2.89}}], "r²SCAN": [{"eV_higher": 0.05, "net_spin_moment_mu_B": 1, "new_bonds_angstrom": {"Si110–P283": 2.21, "Si139–P283": 2.17, "Si142–P283": 2.17, "Si147–P283": 2.18, "P283–H284": 1.76}}, {"eV_higher": 0.1, "net_spin_moment_mu_B": 1, "new_bonds_angstrom": {"Si110–P283": 2.21, "C122–H284": 1.09, "Si139–P283": 2.17, "Si142–P283": 2.16, "Si147–P283": 2.16}, "broken_bonds_angstrom": {"Si107–C122": 2.89}}]}, "charge 0": {"HSE06": [{"eV_higher": 0.05, "net_spin_moment_mu_B": 0, "new_bonds_angstrom": {"Si107–H284": 1.79, "Si110–P283": 2.17, "Si139–P283": 2.16, "Si142–P283": 2.15, "Si147–P283": 2.16}}], "r²SCAN": [{"eV_higher": 0.05, "net_spin_moment_mu_B": 0, "new_bonds_angstrom": {"Si107–H284": 1.78, "Si110–P283": 2.18, "Si139–P283": 2.16, "Si142–P283": 2.15, "Si147–P283": 2.16}}]}}, "charges_tried_and_not_held_with_the_passivant": {"r²SCAN": {"+4": "a hole lay in the stack's own filled states, wholly or in part", "+3": "a hole lay in the stack's own filled states, wholly or in part"}}, "run_times": ["r²SCAN relaxation in our DFT code, 19 runs (282 to 283 atoms): 48 to 201 s each on 16 vCPUs (AMD EPYC).", "search of the defect's forms with the learned potential PET-MAD, 6 runs (282 to 283 atoms): 350 to 1,101 s each on 16 vCPUs (AMD EPYC).", "r²SCAN single point with a search for lower states in our DFT code, 4 runs (282 to 283 atoms): 88 to 113 s each on 16 vCPUs (AMD EPYC).", "r²SCAN rough single points on the proposed forms in our DFT code, 18 runs (282 to 283 atoms): 55 to 151 s each on 16 vCPUs (AMD EPYC, AMD EPYC 9755, Intel Xeon 6975P-C, Intel Xeon Platinum 8488C).", "r²SCAN relaxation in our DFT code, 35 runs (282 to 283 atoms): 10 to 35 s each on one H100.", "relaxations with a learned potential, and not DFT, 18 runs (282 to 283 atoms): 5 to 16 s each on one shared H100.", "r²SCAN single point with a search for lower states in our DFT code, 6 runs (282 to 283 atoms): 11 to 17 s each on one H100.", "HSE06 relaxation in our DFT code, 6 runs (282 to 283 atoms): 197 to 437 s each on 16 vCPUs (AMD EPYC).", "HSE06 single point with a search for lower states in our DFT code, 4 runs (282 to 283 atoms): 28 to 41 s each on one H200.", "HSE06 relaxation in our DFT code, 11 runs (282 to 283 atoms): 16 to 30 s each on one H100.", "HSE06 single point with a search for lower states in our DFT code, 6 runs (282 to 283 atoms): 31 to 41 s each on one H100.", "HISS single point with a search for lower states in our DFT code, 6 runs (282 to 283 atoms): 47 to 72 s each on one H100.", "HISS single point with a search for lower states in our DFT code (282 atoms): 53 s on one H200.", "TASK single point with a search for lower states in our DFT code, 6 runs (282 to 283 atoms): 12 to 19 s each on one H100.", "TASK single point with a search for lower states in our DFT code (282 atoms): 84 s on 16 vCPUs (AMD EPYC).", "r²SCAN displacements of hydrogen in our DFT code (283 atoms): 218 s on 16 vCPUs (AMD EPYC 9755)."]}